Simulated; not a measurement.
{"material": "amorphous Si₆₂Al₁₈P₁₃Mg₇ oxide", "family": "silicate glasses and oxynitrides", "design": {"base": "Si", "second": "Al", "second_percent": 18, "third": "Mg", "third_percent": 7, "fourth": "P", "fourth_percent": 13, "nitrogen": 0}, "nominal_atomic_percent": {"Al": 6.2, "Mg": 2.41, "O": 65.58, "P": 4.48, "Si": 21.34}, "method": "The learned potential PET-MAD-S 1.6 cooled 6 melts of about 99 atoms (starting temperature 4000 to 4400 K) at 87 to 97 K/ps, with its pressure corrected to DFT's, to 45% of their starting temperature, and then to 300 K in a few ps. r²SCAN+rVV10 then relaxed each glass's atoms and volume at 0 K. Springs kept the hot anions from pairing. So fast a quench leaves more disorder than a real glass has, and the composition may really crystallise or unmix. VASP then calculated the cells in r²SCAN+rVV10 at one k-point, without spin. A cell counts as relaxed if no force is over 0.15 eV/Å. A learned potential proposes how the ions follow a strain or a field, and directions in which it slides are pinned. That can leave one cell's modulus a fifth too high. The moduli are Voigt's averages, an upper bound. Neighbours are counted within 1.32 times the cation's usual distance to its three nearest anions, and their means are over the cations. The mean bond length averages each kind of bond's median. The formation energy is from the elements' crystals and molecules, whose runs had their own cutoff and k-meshes, with no correction. The electrons' responses are plain r²SCAN's. The spectrum is of independent electrons on a finer mesh, with the empty bands raised by HSE06's shift. Tauc's line is fitted where α is 30,000 to 200,000 per cm, and no gap is given where it ends well below the cells' lowest transitions. The index is at 633 nm, from ε∞ in a finite field, with that spectrum's dispersion.", "check_against_measurements": {"summary": "Against measurements on dense films and bulk glasses of oxides and oxynitrides, this method's mean error, and its root-mean-square error in a change, were: density 1% low and 5% (45 cases); Young's modulus 18% low and 21% (29 cases); index 1% high and 3% (34 cases); dielectric constant κ 3% low and 37% (76 cases); Tauc gap 13% low and 23% (31 cases, and 1 with no value). Over amorphous materials of all sorts, they were 1% high and 2% for 50 bond lengths, and 1% high and 13% for 53 coordination numbers. No formation energy or thermal conductivity was compared.", "properties": {"density": {"bar": "met", "least_change_taken_as_resolved": "12%"}, "Young's modulus": {"bar": "missed, with an error in a change of 21% (23% among films), against a bar of 11% and 64% for predicting no change", "least_change_taken_as_resolved": "26%"}, "refractive index": {"bar": "missed, with an error in a change of 4.1% among films, against a bar of 3.5% and 19% for predicting no change", "least_change_taken_as_resolved": "7%"}, "dielectric constant κ": {"bar": "missed, with an error in a change of 37% (45% among films), against a bar of 15% and 90% for predicting no change", "least_change_taken_as_resolved": "57%"}, "Tauc gap": {"bar": "missed, with an error in a change of 23%, against a bar of 9% and 39% for predicting no change", "least_change_taken_as_resolved": "26%"}, "mean bond length": {"bar": "missed, with an error in a change of 2.7% among films, against a bar of 2% and 22% for predicting no change", "least_change_taken_as_resolved": "4%"}, "mean coordination number": {"bar": "missed, with an error in a change of 13% (15% among films), against a bar of 10% and 69% for predicting no change", "least_change_taken_as_resolved": "17%"}}}, "density_g_per_cm3": {"mean": 2.337, "standard_error": 0.03, "cells": 6}, "youngs_modulus_gpa": {"mean": 67.894, "standard_error": 4.066, "cells": 6}, "refractive_index": {"mean": 1.486, "standard_error": 0.005, "cells": 4}, "static_dielectric_constant": {"mean": 4.327, "standard_error": 0.081, "cells": 4}, "tauc_gap_ev": {"mean": 7.075, "standard_error": 0.123, "cells": 4}, "mean_coordination": {"mean": 4.044, "standard_error": 0.021, "cells": 6}, "mean_bond_length_angstrom": {"mean": 1.662, "standard_error": 0.005, "cells": 6}, "formation_energy_ev_per_atom": {"mean": -2.919, "standard_error": 0.005, "cells": 6}, "reuss_lower_bound_on_youngs_modulus_gpa": 61.576, "neighbours": {"Al": {"O": {"number": 4.081, "median_distance_angstrom": 1.757}}, "Mg": {"O": {"number": 4.429, "median_distance_angstrom": 2.005}}, "O": {"Al": {"number": 0.386, "median_distance_angstrom": 1.757}, "Mg": {"number": 0.159, "median_distance_angstrom": 2.005}, "P": {"number": 0.276, "median_distance_angstrom": 1.529}, "Si": {"number": 1.299, "median_distance_angstrom": 1.62}}, "P": {"O": {"number": 4.0, "median_distance_angstrom": 1.529}}, "Si": {"O": {"number": 4.0, "median_distance_angstrom": 1.62}}}, "spectrum": {"note": "Near and below the gap it includes the defect states that so fast a quench leaves.", "photon_energy_ev": [6.1, 6.6, 7.1, 7.6, 8.1, 8.6, 9.1, 9.6, 10.1], "epsilon_2": [0.001, 0.009, 0.043, 0.081, 0.148, 0.27, 0.421, 0.653, 0.934]}, "notes_on_the_results": {"remarks": ["HSE06's highest filled and lowest empty levels at Γ, which may be a defect's, lie 6.09, 6.01, 6.41, 6.37 eV apart in the cells. It puts the six levels on each side of the gap 1.14 eV further apart, on average, than r²SCAN does.", "Tauc's line is fitted to the cells' mean r²SCAN spectrum of independent electrons, raised by that much, where α is 30,000 to 200,000 cm⁻¹. α first reaches 10,000 cm⁻¹ at 7.15 eV and 100,000 cm⁻¹ at 9.05 eV.", "The cells' own indices are 1.488, 1.499, 1.479, 1.478, and those cells' mean density is 2.322 g/cm³."]}, "run_times": ["melt and quench on the learned potential PET-MAD-S 1.6 (with VASP's single points, to correct its pressure), 6 runs (96 to 102 atoms): 4,620 to 5,159 s each on 4 vCPUs (AMD EPYC).", "r²SCAN+rVV10 relaxation in VASP, 6 runs (96 to 102 atoms): 209 to 769 s each on 16 vCPUs (AMD EPYC, Intel Xeon).", "r²SCAN response to a field in VASP, 4 runs (98 to 102 atoms): 731 to 1,572 s each on 16 vCPUs (AMD EPYC, Intel Xeon).", "r²SCAN+rVV10 force constants in VASP, 4 runs (98 to 102 atoms): 478 to 1,197 s each on 16 vCPUs (AMD EPYC, Intel Xeon).", "r²SCAN+rVV10 elastic constants in VASP, 6 runs (96 to 102 atoms): 720 to 1,066 s each on 16 vCPUs (AMD EPYC, Intel Xeon).", "HSE06 levels in VASP, 4 runs (98 to 102 atoms): 119 to 147 s each on 16 vCPUs (AMD EPYC, Intel Xeon).", "r²SCAN optical spectrum in VASP, 4 runs (98 to 102 atoms): 397 to 749 s each on 16 vCPUs (AMD EPYC, Intel Xeon).", "r²SCAN response to a field in VASP (again, by damped steps, as the Born charges had missed their sum rule), 2 runs (99 to 102 atoms): 2,316 to 2,461 s each on 16 vCPUs (AMD EPYC)."]}